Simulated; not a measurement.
{"formula": "Cs2HgSiF6", "space_group": "Fm-3m", "property": "effective masses", "method": {"name": "r²SCAN without spin–orbit coupling or phonons, as the bare bands' conductivity masses, averaged over each edge's carriers at 300 K", "program": "The DFT code and BoltzTraP2 26.3.1", "known_error": "We have no test on bands as narrow as its holes', whose masses depend strongly on the functional, and whose real carriers often hop as small polarons, while in our tests the electrons' masses of 12 semiconductors were 8% off HSE06's."}, "notes": ["The distance to the next band is the least at one k-point, among the states within 0.1 eV of the edge.", "Spin–orbit coupling on its heavy atoms can change the masses markedly.", "Coordinates of k are in the reciprocal axes of the conventional cell.", "The remaining notes are on the crystal's structure and ground state.", "The gap of a halide in r²SCAN is typically 25 to 35% too narrow, by our tests.", "With spin–orbit coupling a gap in r²SCAN is usually too narrow, so it needn't be nearer the real one than the gap without."], "structure": {"cell": {"a": 9.345}, "sites": [["Cs", "8c", 0.25, 0.25, 0.25], ["Hg", "4a", 0, 0, 0], ["Si", "4b", 0.5, 0.5, 0.5], ["F", "24e", 0.3184, 0, 0]], "relaxed_in": "r²SCAN", "starting_structure": "a calculated one from the Alexandria database"}, "values": {"electron_mass_mₑ": 1.2, "electron_density_of_states_mass_mₑ": 3.6, "effective_density_of_conduction_states_at_300_K_per_cm3": 1.7e+20, "conduction_bottom_at": "near k = (0.57, 0, 0)", "distance_to_the_next_conduction_band_eV": 0.46, "hole_mass_mₑ": 6.9, "hole_density_of_states_mass_mₑ": 15, "effective_density_of_valence_states_at_300_K_per_cm3": 1.5e+21, "valence_top_at": "X", "distance_to_the_next_valence_band_eV": 2.29}, "ground_state": {"method": "r²SCAN", "program": "dft", "energy_above_hull_meV_per_atom": 72, "magnetic_order": "none"}, "run_times": {"this_property": ["r²SCAN single point with band energies, 3 runs (10 atoms, 4×4×4 k-mesh): from 5 s (bands at 1 k-point) to 13 s (bands at 93 k-points) on 4 vCPUs (Intel Xeon), summing to 25 s.", "r²SCAN single point with band energies, 3 runs (10 atoms, 4×4×4 k-mesh): from 5 s (bands at 120 k-points) to 13 s (bands at 320 k-points) on 16 vCPUs (Intel Xeon), summing to 31 s.", "BoltzTraP2, band interpolation and Boltzmann transport (10 atoms, 4 bands, 197 irreducible k-points): 6 s on 4 vCPUs (AMD EPYC).", "Together these used 10 vCPU-minutes."]}}